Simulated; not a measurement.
{"formula": "Cu2TaSe4", "space_group": "P-42m", "property": "magnetic ground state among collinear orders", "method": {"name": "r²SCAN+rVV10", "program": "dft", "known_error": "On metals with no moment on V to Ni or in an f shell in our tests, it told rightly whether a magnet has a net moment or is an antiferromagnet in 4 of 7, gave moments to 7 of 18 that have no magnetic order, and made weak magnets' moments several times too large. Its competing phases and elements may have used any of our builds. Put on one zero, their energies agreed within 0.13 meV per atom in nine of ten, but about one magnetic run in fifty ended in another state."}, "notes": ["The moments are spins alone, and a site's is that within a sphere whose radius is about 0.4 of its atom's shortest bond.", "The values with spin–orbit coupling rest on a further run, with no atom moved and the spins started along c. All the others leave it out."], "caution": "Some of these results are doubtful; see the notes after them.", "structure": {"cell": {"a": 5.703, "c": 5.178}, "sites": [["Cu", "2e", 0.5, 0, 0], ["Ta", "1a", 0, 0, 0], ["Se", "4n", 0.2513, 0.2513, 0.2553]], "relaxed_in": "r²SCAN+rVV10", "starting_structure": "a calculated one from the Alexandria database"}, "values": {"magnetic_order": "ferromagnetic", "kind_of_order_is_decided_in_this_method": false, "net_moment_μB_per_formula_unit": 0.67, "magnetisation_T": 0.047, "site_moments_μB": {"Cu": 0.1, "Se": 0.07}, "spin_polarisation_at_fermi_level_percent": -25, "with_spin_orbit": {"net_spin_moment_μB_per_formula_unit": 0.66}, "without_it_on_the_same_k_points": {"net_spin_moment_μB_per_formula_unit": 0.69}, "list_of_orders": [{"order": "parallel spins", "energy_meV_per_magnetic_atom": 0}, {"order": "no moments", "energy_meV_per_magnetic_atom": 6.5}]}, "ground_state": {"method": "r²SCAN+rVV10", "program": "dft", "energy_above_hull_meV_per_atom": 89}, "notes_on_the_results": {"notes": ["By their coarse meshes of k-points, the list's energies can be several meV off.", "The polarisation is averaged over about 0.1 eV, and is negative since it favours the minority spin.", "The magnetic order is undecided, since the lowest states are too close to rank with confidence. One of them has no moments, and the values are for another. DFT often gives a metal weak moments that the real one lacks, so this one's may not be real.", "No state is clearly lower than this one, of those found from seven collinear starts. The list's distances and energies, per Cu, are from rougher runs with fewer k-points, on the structure relaxed from parallel spins. With the two compared states relaxed and with the full k-points, the best other state lies 3.8 meV per Cu higher. One rougher run, whose opposed spins are slight within the atomic spheres, ended 1.4 meV per Cu below parallel spins, and isn't counted among the other states.", "It isn't a half-metal: the majority spin has a gap of 1.76 eV, but the Fermi level lies 0.28 eV below it."]}}